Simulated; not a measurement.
{"formula": "FrMnBr3", "space_group": "P6_3/mmc", "property": "magnetic ground state among collinear orders", "method": {"name": "r²SCAN+U+rVV10 (U = 1.7 eV on Mn)", "program": "dft", "known_error": "On oxides and halides with a U in our tests, it told rightly whether a magnet has a net moment or is an antiferromagnet in 158 of 184, missed measured ordered moments by 0.3 μB on average, and gave an order to 10 of 11 that really have none."}, "notes": ["The moments are spins alone, and a site's is that within a sphere whose radius is about 0.4 of its atom's shortest bond.", "The values with spin–orbit coupling rest on a further run, with no atom moved and the spins started along c. All the others leave it out.", "Nearly all the compounds of Fr from which the hull is built are copies of like elements' compounds, so a missing competing phase is likelier than usual.", "In our tests on five chlorides and bromides, the gap in r²SCAN with a U was up to 1.5 eV too narrow.", "With spin–orbit coupling a gap in r²SCAN+U+rVV10 is usually too narrow, so it needn't be nearer the real one than the gap without."], "caution": "Some of these results are doubtful; see the notes after them.", "structure": {"cell": {"a": 7.649, "c": 6.497}, "sites": [["Fr", "2c", "1/3", "2/3", 0.25], ["Mn", "2a", 0, 0, 0], ["Br", "6h", 0.8378, 0.6756, 0.25]], "relaxed_in": "r²SCAN+U+rVV10 (U = 1.7 eV on Mn)", "starting_structure": "a guess, made by putting other elements into another crystal's structure, with its cell estimated from like compounds, by learned potentials and a fit to DFT's volumes"}, "values": {"magnetic_order": "antiferromagnetic", "kind_of_order_is_decided_in_this_method": true, "net_moment_μB_per_formula_unit": 0.0, "site_moments_μB": {"Mn": [4.54, -4.54]}, "with_spin_orbit": {"sizes_of_spin_moments_μB": {"Mn": 4.54}}, "without_it_on_the_same_k_points": {"sizes_of_spin_moments_μB": {"Mn": 4.54}}, "list_of_orders": [{"order": "spins opposed in all of the Mn–Mn pairs at 3.25 Å and 2/3 at 7.65 Å", "energy_meV_per_magnetic_atom": -24}, {"order": "the ground state's order (spins opposed in all of the Mn–Mn pairs at 3.25 Å and none at 7.65 Å)", "energy_meV_per_magnetic_atom": -23}, {"order": "spins opposed in half of the Mn–Mn pairs at 3.25 Å and 2/3 at 7.65 Å", "energy_meV_per_magnetic_atom": -12.7}, {"order": "spins opposed in half of the Mn–Mn pairs at 3.25 Å and none at 7.65 Å", "energy_meV_per_magnetic_atom": -12.1}, {"order": "parallel spins", "energy_meV_per_magnetic_atom": 0}]}, "ground_state": {"method": "r²SCAN+U+rVV10", "program": "dft", "energy_above_hull_meV_per_atom": 0}, "notes_on_the_results": {"notes": ["By their coarse meshes of k-points, the list's energies can be several meV off.", "Spins are opposed in all of the Mn–Mn pairs at 3.25 Å. The spins form alternating (001) layers, 3.2 Å apart.", "This is the lowest state found from six collinear starts. The list's distances and energies, per Mn, are from rougher runs with fewer k-points, on the structure relaxed from parallel spins. With the full k-points, and relaxed only where that promised a gain, this state lies 23 meV per Mn below parallel spins. Relaxing this order promised next to no gain, so its structure is the one to which the parallel start relaxed. The order that is lowest in the list has no final run to set against this one, so the pattern of the opposed spins is in doubt. The list leaves out further states, from −1.1 up."]}}